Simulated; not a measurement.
{"title": "A matched pair for the selective deposition of Ru: Ru(EtCp)₂, with Hacac as the inhibitor, on Co(0001) and on SiOCH", "precursor": "Ru(EtCp)₂ [bis(ethylcyclopentadienyl)ruthenium]", "inhibitor": "Hacac [acetylacetone (enol)]", "co-reactant": "H₂ [hydrogen]", "series": ["Selective deposition: Ru(EtCp)₂ [bis(ethylcyclopentadienyl)ruthenium], after Hacac [acetylacetone (enol)], on two surfaces. The first is each member in turn, and the second is methylated amorphous SiO₂ (a model of SiOCH), with 2.8 Si–CH₃ and 1.4 OH per nm²", "Selective deposition: Ru(EtCp)₂ [bis(ethylcyclopentadienyl)ruthenium], after each inhibitor, on two surfaces. The first is bare Co(0001), and the second is methylated amorphous SiO₂ (a model of SiOCH), with 2.8 Si–CH₃ and 1.4 OH per nm²"], "method": "Plane-wave PAW DFT, on periodic slabs. Learned potentials quenched any glass and proposed the poses and paths, and r²SCAN+rVV10 refined the lowest, so it gives the structures, bond lengths and charges. The other functionals' energies are single points on those structures, with hybrids only where the slab has a gap. A lower pose or path may exist, and only a few sorts of first reaction were searched. On a layer those were up to three sorts at what is left of the surface, and one attack on the inhibitor.", "known_errors": "Such calculations failed our test of whether they predict a measured selectivity. A kinetic rule, which we fixed beforehand, turned their energies into a call of growth on one surface, on the other, or with no selectivity. It was right for 22 of 50 published cases (44%), where always saying “no selectivity” is right for 25. Of the 25 selective cases it got 6 and had 3 backwards, and it called 9 of the other 25 selective. Where all the functionals agreed it was right for 19 of 38. On 24 further cases it got 11, as does that same guess. This tests the slabs, the energies and that rule together, and says nothing of any one energy's accuracy. The simpler comparisons of rates that are given here weren't tested themselves, and neither they nor the methods' agreement should be read as a forecast of whether or where a film grows. Each surface is one small, ideal patch, which is taken to stay as it is. A rate is that of the most reactive site that was found, however scarce, so a face with few such sites can seem as reactive as one with many. Steps, grain boundaries, dirt, later reactions, the precursor's decomposition in the gas and the growth of nuclei are left out, so a ratio of first steps' rates isn't a film's selectivity. This method's transition states missed our check against measurements: r²SCAN+rVV10 put 18 of 19, mostly of small molecules on silicon and metals, lower against the gas than experiments do, and was off by 0.38 eV on average (76% of their mean size, or 3.7 decades in a rate at 250 °C), and rev-vdW-DF2 by 0.30 eV (59%). A second check judged r²SCAN+rVV10's mean errors by pass marks that we fixed beforehand. Its measurements are mostly of small molecules, and its desorptions mostly of weakly bound ones, near 200 K. The 55 free-energy barriers to desorption from metals were 22% off, mostly too high, which passes, but is no better than guessing one value for all (rev-vdW-DF2 was 30% off, mostly too low, and misses). Without Au and Ag r²SCAN+rVV10's error is 32%, which would miss. The 31 on bare oxides and graphite were 18% off, which passes (rev-vdW-DF2 was 29% off, and misses). The 20 prefactors of desorption were 1.5 decades off, mostly too high, which only just passes, but is no better than guessing one value for all. The 16 free-energy barriers to a first reaction on metals were 26% off, mostly too low, which misses (rev-vdW-DF2 was 26% off, mostly too low, and misses). The 14 free-energy barriers to a layer's decomposition on metals were 51% off, mostly too high, which misses, and is no better than guessing one value for all (rev-vdW-DF2 was 50% off, and misses). The worst was four times too high, in a perfect layer that left its fragments no free site, and 3 more layers gave no value. The 10 chances that a precursor reacts at a collision were 4.2 decades off, too high in 8, which misses, and is no better than guessing one value for all (rev-vdW-DF2 was 4.0 decades off, too high in 8, and misses). About half of those references are our estimates from the dose that saturates a face, whereas the calculation is for its best site. The 12 chances that H₂ or CH₄ reacts at a collision with a metal were 1.6 decades off, too high in 12, which passes (rev-vdW-DF2 was 1.0 decades off, too high in 10, and passes). The 43 full layers' densities were 27% off, which misses. On metals the outcome was right for 42 of 43 molecules that react on heating, and 18 of 27 that leave whole, which misses. Another 5 of its slowest cases hadn't ended. No rate was checked for a precursor of Mo, Ru or Hf, on a native oxide, or for any precursor on a layer. The SiOCH slab may not be in its lowest form. ", "definitions": "Energies are electronic ones, in eV, with no zero-point term. A binding energy, a top and a reaction energy count from the surface and the molecule apart, and are negative where they lie lower. A reaction's top is its highest saddle, or what stands in for one, and its products may lie higher still. Its barrier is that top above the whole molecule's bound state, as it's given. No barrier was searched between that state and the gas or a path's start, so the desorption barrier is taken as the binding's size. A reaction's values are those of the site where its path was followed, and its product may lie lower at another. A table of the fastest reaction's rates takes each method's own fastest at each temperature. But on a layer each reaction's way in from the gas was followed too, and gives the top where it's the harder step. A layer's loss counts from the intact layer, with any co-reactant apart. It's that of one of the better-held molecules, so a weaker one may go sooner, and the last ones later. A method that has no value for it is given r²SCAN+rVV10's in the fates. Those and the uptakes are a freshly dosed layer's, before any co-reactant. A star marks what is bound to the surface, and ·H a molecule or ligand that has taken up a hydrogen.", "rates": {"about": "Rates are by transition-state theory, from each named method's energies on r²SCAN+rVV10's structures, with a value for each temperature. The spread is the range of the methods' logarithms. rev-vdW-DF2 and optB88-vdW are close kin, so their agreement shows little. Gases are ideal, with their translation, rigid rotation, symmetry number and spin. Calculated vibrations are r²SCAN+rVV10's harmonic ones, of the whole molecule and of the surface's light atoms that it engages. A small imaginary one counts as real, and any under 50 cm⁻¹ is raised to that. Estimated vibrations come from a rule of ours, which turns a gas's rigid motions into soft vibrations and is fitted to calculated ones, so their prefactors are only typical ones. On 919 calculated states, most of them outside that fit, it misses the free energy's thermal part by 12% on average (about 13-fold in a rate at 280 °C), and by far more with bulky ligands, so it's shifted to match a like calculated state where there is one. For a bulky precursor that is bonded or reacting on an insulator's layer, that shift instead comes from fits of ours to how tightly its structure is held, made on about 4,000 calculated states. With each face left out in turn, they miss those states' thermal part by 5% on average (about threefold in a rate at 250 °C). They're less sure in the most crowded states, and at a top that is no saddle. On a conductor's layer the same fits are used, and are less sure, since they were made on insulators. They're corrected there by half of their mean miss on the clean face, for that precursor or else for others. Every site is taken to cover 0.2 nm², to match the calculated one, to ignore its neighbours and to trap each molecule that strikes it while it's empty. Desorption follows from that by detailed balance. “At once” marks a constant over kT/h, about 10¹³ s⁻¹, where this theory fails and no spread is given. A reaction's rate is how fast an unreacted site is converted for good, if that were its only reaction. A product can fall back until its by-product leaves, or until a further step uses it up, which is assumed to take a second. Only the time that a site spends unreacted is counted, so a rate can exceed that step's. A layer's group that leaves as a molecule counts as lost only once it's in the gas. An H atom that splits off an arriving molecule on a metal is assumed not to return. The rate includes the wait for a molecule, so it can't exceed the collisions, and methods that all reach that limit may still differ on the barrier. Tunnelling, other conformers and a weakly bound molecule's free gliding are left out, so the spread isn't the whole error. These are single steps on an ideal face, and not rates of growth.", "celsius": [150, 250, 350], "pressures_Pa": {"precursor": 10, "inhibitor": 100, "co-reactant": 100}}, "surfaces": {"Co(0001)": {"is": "bare Co(0001)", "work_function_eV": {"r²SCAN+rVV10": 5.11}}, "SiOCH": {"is": "methylated amorphous SiO₂ (a model of SiOCH), with 2.8 Si–CH₃ and 1.4 OH per nm²", "note": "This is one patch of 1.5 nm² of one glass, whose sites differ from each other and from other patches'. It has strained small rings, and hollows about 5 Å deep. Its methyls are all on top, where a real low-k film also has them inside, and often pores.", "slab's_band_edges_from_the_vacuum_eV": {"r²SCAN+rVV10": {"highest_filled": -7.73, "lowest_empty": -1.43}, "HSE06-D3(BJ)": {"highest_filled": -8.57, "lowest_empty": -1.24}}}}, "precursor_on_the_clean_surfaces": {"Co(0001)": {"cell": "0.84 nm², 64 atoms before the gas, 3×3 k-points and 510 eV", "doubts": ["Some of these results are doubtful; see the notes after them."], "whole_molecule": {"held_by": "2 bonds between its C and the face's Co", "shortest_distances_Å": {"its C to the face's Co": 2.28}, "its_most_stretched_bond": "C–H, by 4%", "bader_charge_of_the_bound_molecule_e": -0.12, "binding_energy_eV": {"r²SCAN+rVV10": -1.3, "rev-vdW-DF2": -1.02, "optB88-vdW": -1.13, "spread": "0.28 eV (22%)"}, "vibrations": "calculated", "desorption": {"log10_prefactor_per_second_at_250_C": 17.5, "log10_rate_constant_per_second": {"r²SCAN+rVV10": [2.3, 5.3, 7.2], "rev-vdW-DF2": [5.6, 7.9, 9.5], "optB88-vdW": [4.3, 6.9, 8.6], "spread": [3.3, 2.6, 2.3]}}}, "fastest_reaction_by_r²SCAN+rVV10_at_250_C": {"equation": "Ru(EtCp)₂ → Ru(EtCp)* + EtCp*", "doubts": ["Some of these results are doubtful; see the notes after them."], "sort": "scission of its Ru–EtCp bond", "lengths_at_its_top_Å": {"Ru–C, parting": 2.29}, "barrier_eV": {"rev-vdW-DF2": 0.64, "optB88-vdW": 0.68}, "vibrations": "calculated", "log10_prefactor_per_second_at_250_C": 12.4, "notes_on_the_results": {"doubts": ["One of its bonds parts where no saddle was located, so its saddle is that of another stage.", "On its path the molecule comes near its periodic image, so the values include that contact.", "Its reaction energy is that of a lower form of the product, to which no way was calculated."]}}, "other_reactions": [{"equation": "Ru(EtCp)₂ → C₁₄H₁₇Ru* + H*, by C–H scission", "doubts": ["Some of these results are doubtful; see the notes after them."], "notes_on_the_results": {"doubts": ["Its saddle is very loose, or another motion's.", "On its path the molecule comes near its periodic image, so the values include that contact."]}}], "notes_on_the_results": {"doubts": ["The bound molecule comes within 2.6 Å of its periodic image, so its energy includes that contact.", "The lowest pose, at -1.28 eV in r²SCAN+rVV10, has one of the molecule's own bonds open. It isn't taken as the bound molecule, as a reaction's path opens such a bond on its way. That can be easy, and a molecule that settles in that pose is held more firmly, and may face higher barriers, than is given."]}}, "SiOCH": {"cell": "1.45 nm², 109 atoms before the gas, 1×1 k-points and 540 eV", "whole_molecule": {"held_by": "no bond or hydrogen bond, going by distances", "shortest_distances_Å": {"its C to the face's H": 2.1}, "bader_charge_of_the_bound_molecule_e": 0.03, "binding_energy_eV": {"r²SCAN+rVV10": -0.84, "rev-vdW-DF2": -0.77, "optB88-vdW": -1.1, "HSE06-D3(BJ)": -0.97, "ωB97M-V": -0.9, "spread": "0.33 eV (39%)"}, "vibrations": "calculated", "desorption": {"log10_prefactor_per_second_at_250_C": 17.3, "log10_rate_constant_per_second": {"r²SCAN+rVV10": [8.6, 10.3, 11.4], "rev-vdW-DF2": [9.3, 10.9, 11.9], "optB88-vdW": [5.5, 7.8, 9.3], "HSE06-D3(BJ)": [7.0, 9.0, 10.3], "ωB97M-V": [7.8, 9.6, 10.8], "spread": [3.8, 3.1, 2.6]}}}, "fastest_reaction_by_r²SCAN+rVV10_at_250_C": {"equation": "O–H* + Ru(EtCp)₂ → O–Ru(EtCp)* + EtCpH", "doubts": ["Some of these results are doubtful; see the notes after them."], "sort": "exchange of its EtCp with the face's O–H", "lengths_at_its_top_Å": {"O–H, parting": 1.24, "H–C, forming": 1.35, "Ru–O, forming": 2.17}, "barrier_eV": {"r²SCAN+rVV10": 2.02, "rev-vdW-DF2": 1.98, "optB88-vdW": 1.91, "HSE06-D3(BJ)": 2.21, "ωB97M-V": 2.35, "spread": "0.44 eV (22%)"}, "reaction_energy_with_the_by_product_in_the_gas_eV": {"r²SCAN+rVV10": 1.98, "rev-vdW-DF2": 1.89, "optB88-vdW": 1.57, "HSE06-D3(BJ)": 1.96, "ωB97M-V": 2.02, "spread": "0.45 eV (23%)"}, "desorption_barrier_of_the_by_product_eV": {"r²SCAN+rVV10": 1.73, "rev-vdW-DF2": 1.62, "optB88-vdW": 1.71, "HSE06-D3(BJ)": 1.57, "ωB97M-V": 1.57, "spread": "0.16 eV (9%)"}, "vibrations": "calculated", "log10_prefactor_per_second_at_250_C": 12.2, "notes_on_the_results": {"doubts": ["A stretch of its way has no located saddle, and a higher one may lie there."]}}}}, "inhibitor_on_the_clean_surfaces": {"Co(0001)": {"cell": "0.84 nm², 64 atoms before the gas, 3×3 k-points and 540 eV", "whole_molecule": {"held_by": "4 bonds between its C and the face's Co and 2 bonds between its O and the face's Co", "shortest_distances_Å": {"its C to the face's Co": 1.98, "its O to the face's Co": 2.07}, "its_most_stretched_bond": "C–O, by 9%", "bader_charge_of_the_bound_molecule_e": -0.74, "binding_energy_eV": {"r²SCAN+rVV10": -1.35, "rev-vdW-DF2": -1.01, "optB88-vdW": -1.0, "spread": "0.35 eV (26%)"}, "vibrations": "calculated", "desorption": {"log10_prefactor_per_second_at_250_C": 19.0, "log10_rate_constant_per_second": {"r²SCAN+rVV10": [3.4, 6.4, 8.4], "rev-vdW-DF2": [7.5, 9.7, 11.2], "optB88-vdW": [7.6, 9.8, 11.2], "spread": [4.2, 3.4, 2.8]}}}, "fastest_reaction_by_r²SCAN+rVV10_at_250_C": {"equation": "Hacac → C₅H₇O₂* + H*, by C–H scission", "doubts": ["Some of these results are doubtful; see the notes after them."], "sort": "scission of one of its C–H bonds", "lengths_at_its_top_Å": {"C–H, parting": 1.49}, "bader_charge_of_the_gas's_atoms_at_its_end_e": -1.11, "barrier_eV": {"r²SCAN+rVV10": 0.52, "rev-vdW-DF2": 0.34, "optB88-vdW": 0.42, "spread": "0.18 eV (35%)"}, "top_eV": {"r²SCAN+rVV10": -0.83, "rev-vdW-DF2": -0.67, "optB88-vdW": -0.59, "spread": "0.24 eV (29%)"}, "reaction_energy_eV": {"r²SCAN+rVV10": -1.69, "rev-vdW-DF2": -1.27, "optB88-vdW": -1.22, "spread": "0.47 eV (28%)"}, "vibrations": "calculated", "log10_prefactor_per_second_at_250_C": 12.4, "notes_on_the_results": {"doubts": ["By r²SCAN+rVV10 at 250 °C its H could return within a second, so its rate holds only if that H is carried off.", "Its reaction energy is that of a lower form of the product, to which no way was calculated."]}}, "log10_rate_of_the_fastest_reaction_per_site_per_second": {"r²SCAN+rVV10": [5.4, 5.4, 5.3], "rev-vdW-DF2": [5.4, 5.3, 4.8], "optB88-vdW": [5.4, 5.0, 4.2], "spread": [0.0, 0.4, 1.1]}, "other_reactions": [{"equation": "Hacac → acac* + H*, by O–H scission", "r²SCAN+rVV10": {"reaction_energy_eV": -2.25}}]}, "SiOCH": {"cell": "1.45 nm², 109 atoms before the gas, 1×1 k-points and 540 eV", "whole_molecule": {"held_by": "1 hydrogen bond between its O and the face's H", "shortest_distances_Å": {"its O to the face's H": 1.67}, "bader_charge_of_the_bound_molecule_e": 0.04, "binding_energy_eV": {"r²SCAN+rVV10": -0.84, "rev-vdW-DF2": -0.79, "optB88-vdW": -1.01, "HSE06-D3(BJ)": -0.89, "ωB97M-V": -0.87, "spread": "0.22 eV (26%)"}, "vibrations": "calculated", "desorption": {"log10_prefactor_per_second_at_250_C": 17.5, "log10_rate_constant_per_second": {"r²SCAN+rVV10": [8.8, 10.5, 11.6], "rev-vdW-DF2": [9.4, 11.0, 12.0], "optB88-vdW": [6.8, 8.9, 10.3], "HSE06-D3(BJ)": [8.2, 10.0, 11.2], "ωB97M-V": [8.5, 10.2, 11.4], "spread": [2.6, 2.1, 1.7]}}}, "fastest_reaction_by_r²SCAN+rVV10_at_250_C": {"equation": "OH* + Hacac → acac* + H₂O", "doubts": ["Its top is the highest structure on the lowest way through all that DFT's search calculated, and may be no true saddle.", "Some of these results are doubtful; see the notes after them."], "sort": "condensation of its O–H with the face's O–H group", "lengths_at_its_top_Å": {"O–H, parting": 2.33, "Si–O, parting": 2.37, "H–O, forming": 0.98, "Si–O, forming": 1.65}, "barrier_eV": {"r²SCAN+rVV10": 1.14, "rev-vdW-DF2": 1.24, "optB88-vdW": 1.19, "HSE06-D3(BJ)": 1.22, "ωB97M-V": 1.07, "spread": "0.17 eV (15%)"}, "top_eV": {"r²SCAN+rVV10": 0.29, "rev-vdW-DF2": 0.45, "optB88-vdW": 0.18, "HSE06-D3(BJ)": 0.33, "ωB97M-V": 0.2, "spread": "0.27 eV (93%)"}, "reaction_energy_with_the_by_product_in_the_gas_eV": {"r²SCAN+rVV10": 0.31, "rev-vdW-DF2": 0.36, "optB88-vdW": 0.1, "HSE06-D3(BJ)": 0.22, "ωB97M-V": 0.09, "spread": "0.27 eV (87%)"}, "the_same_with_the_product_settled_to_a_lower_form_which_the_rates_do_not_use_eV": {"r²SCAN+rVV10": 0.0, "rev-vdW-DF2": 0.05, "optB88-vdW": -0.13, "HSE06-D3(BJ)": -0.03, "ωB97M-V": -0.12, "spread": "0.18 eV"}, "desorption_barrier_of_the_by_product_eV": {"r²SCAN+rVV10": 0.28, "rev-vdW-DF2": 0.21, "optB88-vdW": 0.26, "HSE06-D3(BJ)": 0.23, "ωB97M-V": 0.26, "spread": "0.07 eV (25%)"}, "vibrations": "calculated", "log10_prefactor_per_second_at_250_C": 11.7, "notes_on_the_results": {"doubts": ["An approximate top stands in for its transition state, so its rate is rough."]}}, "log10_rate_of_the_fastest_reaction_per_site_per_second": {"r²SCAN+rVV10": [-5.6, -4.7, -4.0], "rev-vdW-DF2": [-7.5, -6.2, -5.3], "optB88-vdW": [-4.3, -3.6, -3.1], "HSE06-D3(BJ)": [-6.1, -5.0, -4.3], "ωB97M-V": [-4.4, -3.7, -3.2], "spread": [3.2, 2.6, 2.2]}, "other_reactions": [{"equation": "Hacac → acac* + H*, by O–H scission, opening one of the face's Si–O bonds", "r²SCAN+rVV10": {"reaction_energy_eV": -1.02}, "notes_on_the_results": {"doubts": ["A path with a saddle 0.10 eV lower was passed over, for its poorer product or its other stages."]}}]}}, "inhibitor_layers": {"Co(0001)": {"form": "a layer of C₅H₇O₂ from Hacac, held by C–Co and O–Co bonds (Hacac → C₅H₇O₂* + ½ H₂)", "molecules_in_the_cell": 4, "molecules_per_nm2": 2.7, "height_Å": 4.0, "bonds_to_the_face": {"C–Co": {"for_each_molecule": 3.0, "mean_Å": 2.1}, "O–Co": {"for_each_molecule": 4.5, "mean_Å": 2.06}}, "share_of_the_face_hidden_from_above": 0.92, "widest_opening_from_above_Å": 1.2, "widest_opening_with_one_missing_Å": 4.4, "energy_of_adding_the_first_eV": {"r²SCAN+rVV10": -1.78, "rev-vdW-DF2": -1.13, "optB88-vdW": -1.17, "spread": "0.65 eV (37%)"}, "loss_by_H₂": {"equation": "C₅H₇O₂* + H₂ → Hacac + H*", "doubts": ["Some of these results are doubtful; see the notes after them."], "top_eV": {"r²SCAN+rVV10": 1.16, "rev-vdW-DF2": 1.03, "optB88-vdW": 1.12, "spread": "0.13 eV (11%)"}, "reaction_energy_with_the_by_product_in_the_gas_eV": {"r²SCAN+rVV10": 0.65, "rev-vdW-DF2": 0.42, "optB88-vdW": 0.58, "spread": "0.23 eV (35%)"}, "vibrations": "calculated", "log10_rate_per_molecule_per_second": {"r²SCAN+rVV10": [-9.9, -7.3, -5.5], "rev-vdW-DF2": [-8.4, -6.0, -4.5], "optB88-vdW": [-9.5, -6.9, -5.2], "spread": [1.5, 1.3, 1.0]}, "notes_on_the_results": {"doubts": ["The layer is crowded, in that its weakest molecule gains 0.7 eV less than a lone one in r²SCAN+rVV10. Any one molecule's loss can relieve that, so a fast loss may only thin the layer."]}}}, "SiOCH": {"form": "a layer of C₅H₇O₂ from Hacac, held by O–Si bonds, in place of some of the face's OH (Hacac + OH* → C₅H₇O₂* + H₂O)", "doubts": ["Some of these results are doubtful; see the notes after them."], "molecules_in_the_cell": 1, "molecules_per_nm2": 0.7, "height_Å": 2.1, "bonds_to_the_face": {"O–Si": {"for_each_molecule": 2.0, "mean_Å": 1.8}}, "share_of_the_face_hidden_from_above": 0.25, "widest_opening_from_above_Å": 8.6, "face's_protons_left_in_the_cell": {"O–H": 1}, "energy_of_adding_the_first_eV": {"r²SCAN+rVV10": 0.0, "rev-vdW-DF2": 0.04, "optB88-vdW": -0.14, "HSE06-D3(BJ)": -0.03, "ωB97M-V": -0.12, "spread": "0.18 eV"}, "notes_on_the_results": {"doubts": ["By r²SCAN+rVV10 this form wouldn't be taken up in 100 s at 100 Pa and then stay for a second, between 100 and 300 °C, so the layer may not form.", "The layer that we call full hides 25% of the face, not counting the face's own groups, and has an opening 8.6 Å wide. Molecules in another form might fill that."]}}}, "precursor_on_a_full_layer": {"Co(0001)": {"cell": "1.47 nm², with 168 atoms in the slab and its layer, 2×2 k-points and a cutoff of 540 eV", "not_searched": ["The products of an attack at the O that anchors the inhibitor, with a ligand going to the face's Co didn't keep their bonds as DFT relaxed them."], "whole_molecule": {"held_by": "no bond or hydrogen bond, going by distances", "shortest_distances_Å": {"its H to an inhibitor's H": 2.19}, "height_of_its_Ru_above_the_undisturbed_layer's_highest_heavy_atom_Å": 3.2, "bader_charge_of_the_bound_molecule_e": 0.01, "binding_energy_eV": {"r²SCAN+rVV10": -0.78, "rev-vdW-DF2": -0.66, "optB88-vdW": -0.95, "spread": "0.29 eV (37%)"}, "vibrations": "estimated", "desorption": {"log10_prefactor_per_second_at_250_C": 18.2, "log10_rate_constant_per_second": {"r²SCAN+rVV10": [10.3, 11.9, 12.9], "rev-vdW-DF2": [11.7, 13.0, "at once"], "optB88-vdW": [8.2, 10.2, 11.5], "spread": [3.5, 2.8, null]}}}, "fastest_reaction_by_r²SCAN+rVV10_at_250_C": {"equation": "Ru(EtCp)₂ → C₁₄H₁₇Ru* + H*, by C–H scission", "doubts": ["Some of these results are doubtful; see the notes after them."], "sort": "scission of one of its C–H bonds", "lengths_at_its_top_Å": {"C–H, parting": 1.73}, "barrier_eV": {"r²SCAN+rVV10": 2.5, "rev-vdW-DF2": 2.28, "optB88-vdW": 2.36, "spread": "0.22 eV (9%)"}, "reaction_energy_eV": {"r²SCAN+rVV10": 0.62, "rev-vdW-DF2": 0.79, "optB88-vdW": 0.43, "spread": "0.36 eV (58%)"}, "vibrations": "estimated", "log10_prefactor_per_second_at_250_C": 12.4, "notes_on_the_results": {"doubts": ["By r²SCAN+rVV10 at 250 °C its H could return within a second, so its rate holds only if that H is carried off.", "Its saddle wasn't followed down to the reactants and the products.", "The search took the layer to a lower form. Relaxed alone in r²SCAN+rVV10, it lies 0.08 eV lower for the reaction's top, and that energy counts from it. No barrier to the layer's change was calculated.", "The search moved inhibitors by up to 2.0 Å across the face, and the energies include that. No barrier to those moves was calculated, so the layer may block more than this shows."]}}, "log10_rate_of_the_fastest_reaction_per_site_per_second": {"r²SCAN+rVV10": [-21.5, -17.8, -15.2], "rev-vdW-DF2": [-20.2, -16.8, -14.4], "optB88-vdW": [-17.7, -14.7, -12.7], "spread": [3.8, 3.1, 2.5]}}, "SiOCH": "It wasn't calculated, since this layer isn't shown to stay at any of these temperatures, by any of the methods."}, "precursor_on_a_layer_with_one_molecule_missing": {"Co(0001)": {"cell": "1.47 nm², with 154 atoms in the slab and its layer, 2×2 k-points and a cutoff of 540 eV", "not_searched": ["The products of scission of its Ru–EtCp bond didn't keep their bonds as DFT relaxed them.", "The products of an attack at the O that anchors the inhibitor, with a ligand going to the face's Co didn't keep their bonds as DFT relaxed them."], "whole_molecule": {"held_by": "no bond or hydrogen bond, going by distances", "shortest_distances_Å": {"its C to the face's Co": 3.39}, "height_of_its_Ru_above_the_undisturbed_layer's_highest_heavy_atom_Å": 2.2, "bader_charge_of_the_bound_molecule_e": -0.03, "binding_energy_eV": {"r²SCAN+rVV10": -1.01, "rev-vdW-DF2": -0.84, "optB88-vdW": -1.15, "spread": "0.31 eV (31%)"}, "vibrations": "estimated", "desorption": {"log10_prefactor_per_second_at_250_C": 18.2, "log10_rate_constant_per_second": {"r²SCAN+rVV10": [7.5, 9.6, 11.0], "rev-vdW-DF2": [9.6, 11.2, 12.4], "optB88-vdW": [5.9, 8.3, 9.9], "spread": [3.7, 2.9, 2.5]}}}, "fastest_reaction_by_r²SCAN+rVV10_at_250_C": {"equation": "Ru(EtCp)₂ → C₁₄H₁₇Ru* + H*, by C–H scission", "doubts": ["Some of these results are doubtful; see the notes after them."], "sort": "scission of one of its C–H bonds", "lengths_at_its_top_Å": {"C–H, parting": 1.52}, "barrier_eV": {"r²SCAN+rVV10": 0.77, "rev-vdW-DF2": 0.75, "optB88-vdW": 0.75, "spread": "0.02 eV (3%)"}, "top_eV": {"r²SCAN+rVV10": -0.24, "rev-vdW-DF2": -0.09, "optB88-vdW": -0.4, "spread": "0.31 eV (129%)"}, "reaction_energy_eV": {"r²SCAN+rVV10": -0.76, "rev-vdW-DF2": -0.56, "optB88-vdW": -0.74, "spread": "0.20 eV (26%)"}, "vibrations": "estimated", "log10_prefactor_per_second_at_250_C": 13.6, "notes_on_the_results": {"doubts": ["By r²SCAN+rVV10 at 250 °C its H could return within a second, so its rate holds only if that H is carried off.", "Its saddle wasn't followed down to the reactants and the products.", "The search moved inhibitors by up to 2.3 Å across the face, and the energies include that. No barrier to those moves was calculated, so the layer may block more than this shows."]}}, "log10_rate_of_the_fastest_reaction_per_site_per_second": {"r²SCAN+rVV10": [3.3, 2.5, 2.1], "rev-vdW-DF2": [1.5, 1.1, 0.8], "optB88-vdW": [4.1, 3.8, 3.2], "spread": [2.6, 2.7, 2.4]}}, "SiOCH": "It wasn't calculated, since this layer isn't shown to stay at any of these temperatures, by any of the methods."}, "comparison": {"about": "These are calculated steps on ideal slabs, and no forecast of whether or where a film grows, even where the methods agree. A rule that we built on such steps called 22 of 50 published cases of selective deposition rightly (44%), where always saying “no selectivity” gets 25. What follows comes from the same states as the rates above. The precursor's uptake is how often an empty site gains it for at least a second. Where the bound molecule stays that long, every collision is assumed to count, less any that a calculated saddle before that state turns back. Otherwise it's the collisions times the chance of its likeliest reaction that leaves its central atom there. It has a range where a product can fall back or carry that atom off, or where the whole molecule, if it ignored its neighbours, would fill most sites but leaves within a second, as the further step that uses that state up takes a second or no time. Where r²SCAN+rVV10 has a by-product leave within that second, its calculated exit is the further step, and gives no range. By our own criterion the inhibitor stays where a lone molecule takes the layer's form within 100 s at 100 Pa, and then can't return to the gas within a second. A form that loses an H to a metal, or an acidic one to a bare metallic nitride's N or a metal's adsorbed O (whose hop to the metal is assumed), stays instead unless it's over 0.2 eV uphill in free energy, with that H adsorbed or gone as H₂ at 0.1 Pa, and always where we lack the H's energy. The layer is then taken to be complete, unless heat removes one of its molecules, or takes one over the top of a scission on a metal (other than a β hydrogen's), within a second, which may only thin it, and the precursor then has no rate. Nor has it where a form that wouldn't last crosses such a top, or loses one of two fragments other than H, sooner than it returns to the gas. Otherwise, where no form stays the surface is taken to be clean, though a few molecules may still break there, and where only another form does, whose layer wasn't calculated, the precursor has no rate. A layer is full by our own cut-off on what a further molecule gains, and a missing molecule's site is as it was before the inhibitor came. Further bonds, cross-links and reactions of a molecule's leftover ligands are left out, and only a few sorts of loss were searched. A form that has given off a by-product is assumed not to return, though on a hydroxylated oxide it might, by taking a neighbouring OH's proton.", "the_inhibitor's_fate": {"Co(0001)": {"note": "These leave out its decomposition, which has no calculated rate.", "r²SCAN+rVV10": ["stays unless it decomposes", "stays unless it decomposes", "stays unless it decomposes"], "rev-vdW-DF2": ["stays unless it decomposes", "stays but may not fill its layer", "stays but may not fill its layer"], "optB88-vdW": ["stays unless it decomposes", "stays unless it decomposes", "stays but may not fill its layer"]}, "SiOCH": {"r²SCAN+rVV10": ["reacts too slowly to stay", "reacts too slowly to stay", "reacts too slowly to stay"], "rev-vdW-DF2": ["reacts too slowly to stay", "reacts too slowly to stay", "reacts too slowly to stay"], "optB88-vdW": ["reacts too slowly to stay", "reacts too slowly to stay", "reacts too slowly to stay"], "HSE06-D3(BJ)": ["reacts too slowly to stay", "reacts too slowly to stay", "reacts too slowly to stay"], "ωB97M-V": ["reacts too slowly to stay", "reacts too slowly to stay", "reacts too slowly to stay"]}}, "log10_of_the_precursor's_uptake_on_Co(0001)_over_that_on_SiOCH": {"without the inhibitor": {"r²SCAN+rVV10": ["18.8 to 22.8", 18.6, 15.3], "rev-vdW-DF2": ["18.7 to 21.6"], "optB88-vdW": ["14.3 to 18.0", 14.1, 11.1]}}, "at_250_C": {"the inhibitor": "By r²SCAN+rVV10, on Co(0001) the inhibitor stays unless it decomposes, and on SiOCH it reacts too slowly to stay. On Co(0001) no rate is given for the layer's loss by heat. On SiOCH the inhibitor would react in about 10^4.7 s, so a longer dose or a slightly lower barrier would leave some of it. On SiOCH the inhibitor's own barrier is rough, as its top is no saddle.", "without the inhibitor": "By r²SCAN+rVV10, on Co(0001) the precursor is taken up by reacting (Ru(EtCp)₂ → Ru(EtCp)* + EtCp*), at about 10^4 s⁻¹. On Co(0001) part of that reaction's way has no calculated top, so the rate may be too high. On SiOCH the precursor is taken up by reacting (O–H* + Ru(EtCp)₂ → O–Ru(EtCp)* + EtCpH), at under 10^-10 s⁻¹. On SiOCH part of that reaction's way has no calculated top, so the rate may be too high. Its calculated uptake is at least tenfold faster on Co(0001) by all 3 methods."}}, "run_times": {"about": "Measured hours of all the calculations that this pair draws on, most of which other records share. A card is a GPU.", "programs": ["dft", "dft", "PET-MAD-S 1.6.0", "PET-OMat-S 1.0.0", "simple-dftd3 1.7"], "r²SCAN+rVV10": {"core_hours": 2975.8, "card_hours": 1.53}, "rev-vdW-DF2": {"core_hours": 142.31}, "optB88-vdW": {"core_hours": 112.21}, "HSE06-D3(BJ)": {"core_hours": 3.81, "card_hours": 0.08}, "ωB97M-V": {"core_hours": 13.32, "card_hours": 0.19}, "searches, and other runs": {"core_hours": 636.84, "card_hours": 0.21}}}